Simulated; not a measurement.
{"formula": "Rb2NiBr6", "space_group": "Fm-3m", "property": "electric field gradients and quadrupole couplings", "method": {"name": "r²SCAN+U+rVV10 (U = 2.4 eV on Ni)", "program": "dft", "known_error": "In our tests on 74 crystals, none a known magnet or with a U, 83 quadrupole couplings lay typically 10% from the measured ones, but small ones can be far off, and in four salts with nearly degenerate d orbitals Fe's Mössbauer splittings were mostly 1.6 to 3 times too large."}, "notes": ["The gradients are for atoms at rest. Vzz is the tensor's principal value of largest size. A coupling is the size of eQVzz/h, for the isotope's tabulated quadrupole moment Q (Stone, IAEA, INDC(NDS)-0833, 2021).", "The gradients are those of the magnetic state, whose order, uneven filling of the orbitals or slight distortion can give a site a gradient or an asymmetry that the structure's symmetry forbids. Where it makes a site's atoms differ, the largest is given. An NQR line leaves out the hyperfine field of that order, which would split it.", "The remaining notes are on the crystal's structure and ground state.", "r²SCAN+U+rVV10 can choose the wrong magnetic order, or give one to a crystal that really has none."], "caution": "The crystal's structure or ground state is in some doubt; see the notes after the results.", "structure": {"cell": {"a": 10.15}, "sites": [["Rb", "8c", 0.25, 0.25, 0.25], ["Ni", "4a", 0, 0, 0], ["Br", "24e", 0.2404, 0, 0]], "relaxed_in": "r²SCAN+U+rVV10 (U = 2.4 eV on Ni)", "starting_structure": "a calculated one from the Alexandria database"}, "values": {"sites": {"Rb": {"Vzz_1e21_V_per_m2": 0.0}, "Ni": {"Vzz_1e21_V_per_m2": 0.0}, "Br": {"Vzz_1e21_V_per_m2": 42.1, "asymmetry": 0.0, "Vzz_axis": "along ⟨100⟩ (towards a neighbouring Ni)", "isotope": "79Br", "quadrupole_coupling_size_MHz": 314, "highest_NQR_line_MHz": 157}}}, "ground_state": {"method": "r²SCAN+U+rVV10", "program": "dft", "energy_above_hull_meV_per_atom": 101, "magnetic_order": "ferrimagnetic"}, "notes_on_the_results": {"notes": ["Among the atoms of Br, Vzz lies along 3 different directions.", "By Löwdin's projections, Br's p orbital along the axis of Vzz holds 1.58 electrons, and the two across it 1.92 each on average. These counts move charge from anions to cations, so they compare only between sites with like neighbours, and to about 0.03 electron. In our tests such counts followed large changes of a gradient, but not always those of about 10%.", "The remaining notes are on the crystal's structure and ground state.", "The electrons with a U may settle in several states, and this is the lowest that a search found in this cell.", "The crystal comes out as a metal with its U, which suits insulators: a U favours moments, and an order of charges or orbitals that would open a gap can be missed."]}, "run_times": {"this_property": ["r²SCAN+U+rVV10 single point with electric field gradients, 2 runs (9 atoms, spin-polarised): 25 s (9×9×9 k-mesh) and 59 s (12×12×12 k-mesh) on 16 vCPUs (Intel Xeon).", "r²SCAN+U+rVV10 single point (9 atoms, 8×8×8 k-mesh, spin-polarised): 8 s on 16 vCPUs (AMD EPYC).", "Together these used 25 vCPU-minutes."]}}